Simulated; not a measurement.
{"film": "amorphous Ga–Zn oxide (Ga:Zn = 2:1)", "defect": "two H in an oxygen vacancy", "method": "Plane-wave PAW DFT in VASP 6.6.1, with the potentials In_d, Ga_d_GW, Zn, O and H, at 450 eV, in a periodic amorphous cell of about 72 metal atoms, made self-consistent at the one k-point (¼, ¼, ¼). Each run begins with a rough one in PBEsol, which in a charged cell gives a BRMIX warning, as it starts from neutral atoms. Every run is a single point at a structure that r²SCAN relaxed in our DFT code, in a cell that a learned potential had quenched. A defect's structure is a minimum from a search about one site. It needn't be the lowest there, nor its charge the stable one. The cell has one defect for about 100 O, and a uniform background cancels any charge. Its O are matched to the perfect film's by the least movement, which also names any vacant site, and a distance from the defect is from the nearest of that site and its H. r²SCAN and LAK are meta-GGAs, and HSE06 is a screened hybrid. A shift is a core electron's binding energy, as XPS sees it, less its element's mean in the perfect cell. An initial-state shift has no hole, and is that of the depth of r²SCAN's 1s level, for the metals too. A shift with the hole comes from the cost in total energy of taking an electron from one atom's O 1s, In 3d, Ga 2p or Zn 2p shell and out of the cell, while the valence electrons relax, without spin, and the atoms and the other core electrons are held. That cost less the 1s level's depth is set against its mean over eight O, or two atoms of that metal, drawn at random from the perfect cell, and the difference is added to the initial-state shift. A defect's cell is aligned with the perfect one on the levels of the half of the atoms that lie furthest from the defect. The atoms described are any hydroxyl's O, the nearest metal to any H on metal and, where electrons are trapped, the nearby metal or pair of metals whose spheres gain most s electrons in r²SCAN. Beside an H, those must also match the metals that hold the electrons in our DFT code. If that leaves no O or no metal, the most changed one is added, which is that within 4 Å whose 1s level the defect moves most, up or down. In, Ga and Zn count as bonded to O within 2.65, 2.35 and 2.5 Å, and to H within 2.45, 2.2 and 2.25, and H to O within 1.3. Sites with no such form, which can be most of them, give no value. Two sites that lead to one form count once, and a quantity is over those that have it in all its methods.", "film's_making": "The film is modelled by 8 cubic, periodic and stoichiometric cells of 168 atoms, with no surface and no hydrogen of their own. A learned potential cooled each from a melt, at 10 K/ps from 1,900 to 700 K, at no pressure. r²SCAN relaxed the cells to zero pressure, though a cube keeps a shear stress of about 1 GPa, and aged them: it put a vacancy (neutral, and +2) or a proton at each O, or a hydride beside each metal atom, relaxed, undid that and relaxed again, and kept any form that was over 0.04 eV lower with no O–O or metal–metal bond. A wider search can still find lower ones. A sputtered or ALD film isn't made so, and its structure may differ.", "known_errors": "An initial-state shift can have the wrong sign beside a defect: in our first 450 or so defects, r²SCAN's hole added 0.4 to 1.0 eV at a hydroxyl, and took 0.3 to 1.0 eV from a metal with trapped electrons, 0.2 ± 0.1 from a hydride's metal and 0.1 ± 0.2 from an O beside a vacancy. Beside a charged defect that was alone, with no free carriers, the shifts would be roughly 0.2 eV higher for each positive charge and lower for each negative one, which can be 100% of them, and that isn't added. The few drawn atoms leave the zero of the shifts with a hole unsure by about 0.04 eV, or 8% of a shift of 0.5 eV. In five defects' cells, a cutoff of 600 eV or four k-points moved r²SCAN's shifts by at most 0.01 eV, or 2% of their mean size. Between gases, such shifts were within about 5% of those of PySCF with all electrons, though each metal had only two or three gases. No larger cell was tried, and no second code has repeated a film.", "lab_check": "Against hydroxyls' measured O 1s shifts in eight crystalline hydroxides and oxyhydroxides, r²SCAN's were 14% (0.16 eV) off on average, mostly too small, which passes our bar of 25%. LAK's and HSE06's were 12% off. In amorphous InGaZnO₄, ZnGa₂O₄ and ZnAl₂O₄, seven separations of O 1s from a metal's line, less the same in that metal's own oxide, were 92% (0.23 eV) off in r²SCAN, which misses that bar, though the sources themselves scatter by 0.1 to 0.3 eV. The shifts of metal–metal bonds in GaSe and InSe had the right sign and were 33% too small, but are too few for a test. No shift at a vacancy or a hydride was checked.", "summary_of": "XPS shifts", "density_g/cm³": 5.08, "cells": 8, "the Ga 2p shift of the nearest metal to an H on metal at charge +2, with the hole, in eV": {"values": 7, "how_many_of_those_are_of_a_form_that": {"leaves a lasting rearrangement of the film": 4}, "mean": {"r²SCAN": 0.27, "LAK": 0.3, "HSE06": 0.28}, "standard_deviation": {"r²SCAN": 0.3, "LAK": 0.32, "HSE06": 0.33}, "least": {"r²SCAN": -0.08, "LAK": -0.06, "HSE06": -0.1}, "most": {"r²SCAN": 0.73, "LAK": 0.81, "HSE06": 0.78}, "mean_by_the_atom's_neighbours,_or_for_a_hydroxyl's_H_by_its_O's": {"3 O and 1 H (4 values)": {"r²SCAN": 0.18, "LAK": 0.19, "HSE06": 0.17}, "4 O and 1 H (3 values)": {"r²SCAN": 0.4, "LAK": 0.45, "HSE06": 0.43}}}, "the Ga 2p shift of the nearest metal to an H on metal at charge 0, with the hole, in eV": {"values": 15, "mean": {"r²SCAN": -0.09, "LAK": -0.08, "HSE06": -0.11}, "standard_deviation": {"r²SCAN": 0.33, "LAK": 0.34, "HSE06": 0.35}, "least": {"r²SCAN": -0.71, "LAK": -0.72, "HSE06": -0.76}, "most": {"r²SCAN": 0.42, "LAK": 0.42, "HSE06": 0.45}}, "the O 1s shift of a hydroxyl's O at charge +2, with the hole, in eV": {"values": 8, "how_many_of_those_are_of_a_form_that": {"leaves a lasting rearrangement of the film": 4}, "mean": {"r²SCAN": 1.78, "LAK": 1.9, "HSE06": 1.82}, "standard_deviation": {"r²SCAN": 0.48, "LAK": 0.49, "HSE06": 0.5}, "least": {"r²SCAN": 0.66, "LAK": 0.78, "HSE06": 0.66}, "most": {"r²SCAN": 2.17, "LAK": 2.31, "HSE06": 2.22}}, "the O 1s shift of the most changed O within 4 Å at charge 0, with the hole, in eV": {"values": 8, "mean": {"r²SCAN": 0.08, "LAK": 0.08, "HSE06": 0.08}, "standard_deviation": {"r²SCAN": 0.32, "LAK": 0.32, "HSE06": 0.33}, "least": {"r²SCAN": -0.41, "LAK": -0.43, "HSE06": -0.43}, "most": {"r²SCAN": 0.48, "LAK": 0.5, "HSE06": 0.5}}, "the change from the perfect film in the mean initial-state shift of the O other than a hydroxyl's within 4 Å of the defect at charge +2, in eV": {"values": 8, "how_many_of_those_are_of_a_form_that": {"leaves a lasting rearrangement of the film": 4}, "mean": {"r²SCAN": 0.15}, "standard_deviation": {"r²SCAN": 0.1}, "least": {"r²SCAN": 0.0}, "most": {"r²SCAN": 0.34}}, "the change from the perfect film in the mean initial-state shift of the O within 4 Å of the defect at charge 0, in eV": {"values": 8, "mean": {"r²SCAN": 0.03}, "standard_deviation": {"r²SCAN": 0.12}, "least": {"r²SCAN": -0.1}, "most": {"r²SCAN": 0.28}}, "the change from the perfect film in the number of the cell's O other than a hydroxyl's with an initial-state shift of over +0.8 eV at charge +2": {"values": 8, "how_many_of_those_are_of_a_form_that": {"leaves a lasting rearrangement of the film": 4}, "mean": {"r²SCAN": 1.88}, "standard_deviation": {"r²SCAN": 2.42}, "least": {"r²SCAN": -1.0}, "most": {"r²SCAN": 7.0}}, "the change from the perfect film in the number of the cell's O with an initial-state shift of over +0.8 eV at charge 0": {"values": 8, "mean": {"r²SCAN": -0.62}, "standard_deviation": {"r²SCAN": 1.69}, "least": {"r²SCAN": -3.0}, "most": {"r²SCAN": 2.0}}}